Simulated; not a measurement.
{"material": "Pn-3m SiC₂N₄(100), distorted by relaxation, on P4₂/mnm MoO₂(001)", "what": "A dielectric film's permittivity, and the inverse capacitance of its ideal interface, calculated in r²SCAN+rVV10", "check_against_measurements": "The interface capacitance from this method failed its check against measurements, so it is only an ideal, abrupt interface's and shouldn't be taken for a real device's. On six measured capacitors it did worse than guessing, being about 60 m²/F too low for two of amorphous Al₂O₃, for which sapphire stood in, and from 7 too low to 9 too high for the others. The permittivities were far better than guessing, but also missed the bars that were set beforehand: the static one through a few crystals with soft modes, and the electronic one narrowly.", "cell": {"method": "Both lattices are from r²SCAN+rVV10 in VASP, and the electrode is strained to fit the film. This is the pair's smallest fit, whose faces needn't be those that would grow. The learned potential PET-MAD, with D3's dispersion, relaxed 32 placings and chose the endings and how the two lie. r²SCAN+rVV10 in our DFT code then relaxed the stack to 0.01 eV/Å, within any symmetry that it nearly had, and with the electrode's last 3 Å held where that potential left it. The DFT runs have no spin. It wasn't searched for unstable modes, and nothing tests whether the two would react.", "film": {"bulk_lattice_lengths_A": [6.639, 6.639, 6.639], "atoms": 56, "thickness_between_outer_atoms_A": 20.7, "plane_at_the_interface_before_relaxing": "1 N"}, "electrode": {"bulk_lattice_lengths_A": [4.912, 4.912, 2.706], "atoms": 54, "thickness_between_outer_atoms_A": 11.5, "plane_at_the_interface_before_relaxing": "2 Mo and 4 O", "strain_in_the_plane": "−4.4% and −4.4%"}, "shortest_distance_across": "1.95 Å, from the electrode's Mo to the film's N"}, "warnings": ["Some of these results are doubtful; see the notes after them."], "definitions": "The permittivity is along the film's normal. For a film of thickness t, 1/C per area is t/(ε ε₀) plus this one interface's inverse capacitance, and a capacitor's other interface adds its own. t counts from where the film would begin if all its atoms had the density of its middle, and each Å by which that plane is moved into the film adds 11.29/ε m²/F. A negative value only means that the film acts thinner than t. The added oxide thickness is the same quantity in Å of SiO₂. The electrode's imperfect screening is included. A small part of that, the Fermi level's rise within its bands, was worked out from its levels outside the program. Here t counts from 0.82 Å above the electrode's highest atom. Our DFT code's own output counts t from the input's dielectric_boundary, midway between the two sides, and lacks that small part, so it prints another value.", "with_relaxed_ions": {"method": "r²SCAN+rVV10, on 4×4 k-points with 0.15 eV of Gaussian smearing. A charged sheet over the film draws in 3×10¹² electrons per cm², and the values come from a straight line through the potential's change in the film. The ions relax in its field, at 0 K, with the film free along its normal and in shear but clamped in its plane. In a first attempt the gate moved an atom by 0.12 Å, so the stack was relaxed more tightly beforehand. That moved atoms up to 0.04 Å from the structure below, and for these values t counts from 0.82 Å above the highest atom under the film.", "program": "Our DFT code (PAW, 500 eV)", "known_error": "The permittivity was a median of 4% from measurements at room temperature, on 39 crystals, but four of the five measured above 30 came out 18 to 110% too high. The inverse capacitance failed its check, and in trials on about 40 stacks a thicker film, a tighter relaxation or an electrode's finer k-mesh moved it by up to 0.8 m²/F, but for one that then fell into another structure.", "warnings": ["Some of these results are doubtful; see the notes after them."], "why_null": "The gate moved an atom by 0.12 Å, which is no longer a linear response. The film is too thin or uneven for one permittivity, which varies by 11% in its middle. The bulk crystal is unstable at 0 K in this functional, so the static permittivity depends on how the film has distorted. The inverse capacitance's own estimated error is 3.6 m²/F.", "errors_from_the_lines_bend_and_any_leak_alone": {"permittivity": 0.4, "inverse_capacitance_m2_per_F": 4.0}, "static_permittivity": null, "inverse_interface_capacitance_m2_per_F": null, "added_oxide_thickness_A": null, "notes_on_the_results": {"warnings": ["The gate stack's results may be far off because 1.0% of the carriers leaked into the film. Try fewer carriers or a smaller smearing width. If the film atoms closest to the channel are conducting, move dielectric_boundary past them.", "The gate stack's results may be inaccurate because the permittivity varies by 11.4% near the middle of the film. Use a thicker film of one material."]}}, "with_frozen_ions": {"method": "r²SCAN+rVV10, on 4×4 k-points with 0.15 eV of Gaussian smearing. A charged sheet over the film draws in 3×10¹² electrons per cm², and the values come from a straight line through the potential's change in the film. The ions are frozen.", "program": "Our DFT code (PAW, 500 eV)", "known_error": "The permittivity was 5% too high on average, against 36 measured crystals. This inverse capacitance wasn't compared with measurements. A k-mesh twice as fine moved it by up to 0.3 m²/F on ten electrodes. VASP repeated it within 0.5 on five of the six stacks that had a value in both codes.", "warnings": ["Some of these results are doubtful; see the notes after them."], "errors_from_the_lines_bend_and_any_leak_alone": {"permittivity": 0.02, "inverse_capacitance_m2_per_F": 0.5}, "electronic_permittivity": 2.39, "inverse_interface_capacitance_m2_per_F": -4.0, "added_oxide_thickness_A": -1.4, "notes_on_the_results": {"warnings": ["The gate stack's results may be far off because 0.7% of the carriers leaked into the film. Try fewer carriers or a smaller smearing width. If the film atoms closest to the channel are conducting, move dielectric_boundary past them."]}}, "bulk_crystal": {"method": "The dielectric response of the film's bulk crystal in r²SCAN+rVV10, along the film's normal, at 0 K and in a fixed cell", "program": "our DFT code", "known_error": "Against measurements, the electronic value was 5% too high on average (41 crystals). The static one was a median of 5% off (43), but up to 60% too high where a mode is soft, and over three times too high in rutile.", "why_null": "The crystal has an unstable mode at 0 K, and so no static permittivity.", "pressure_at_this_lattice_GPa": -0.1, "static_permittivity": null, "electronic_permittivity": 2.49}, "structure": {"about": "As relaxed above. The first 56 atoms are the film's.", "cell_in_the_plane_A": [[6.639, 0.0], [0.0, 6.639]], "symbols": "N C N Si N N C C N N Si N N C C N N Si N N C C N N Si N N C C N N Si N N C C N N Si N N C C N N Si N N C C N N Si N C N Mo O O Mo O O Mo O O Mo O O Mo O O Mo O O Mo O O Mo O O Mo O O Mo O O Mo O O Mo O O Mo O O Mo O O Mo O O Mo O O Mo O O Mo O O", "positions_A": "5.64 -0.66 39.81; 5.28 0.41 39.52; 4.98 1.62 39.14; 3.76 2.32 38.40; 2.28 1.68 38.04; 3.85 3.90 37.96; 1.35 1.16 37.47; 4.32 4.86 37.39; 0.44 0.61 36.91; 4.67 5.82 36.76; -0.93 0.26 36.01; 4.83 1.69 35.73; -0.42 6.23 34.53; 4.00 2.31 35.11; 0.29 5.32 34.17; 3.15 3.00 34.62; 0.92 4.38 33.76; 2.36 3.66 33.27; 2.03 2.41 32.18; 3.35 4.80 32.54; 1.45 1.42 31.81; 4.25 5.26 31.89; 0.94 0.40 31.44; 5.12 5.80 31.25; -0.12 -0.44 30.42; 6.14 0.53 29.09; 0.64 4.78 29.91; 5.25 1.22 28.63; 1.69 4.32 29.51; 4.39 1.86 28.10; 2.72 3.80 29.16; 3.53 3.28 27.77; 2.41 2.97 26.54; 4.58 4.50 27.27; 1.57 2.16 26.22; 5.53 4.96 26.70; 0.68 1.43 25.87; 6.51 5.43 26.17; 0.47 -0.07 25.09; 6.02 0.13 23.80; 1.97 6.05 24.50; 5.28 1.03 23.44; 2.63 5.14 24.09; 4.53 1.87 23.05; 3.39 4.27 23.71; 3.55 3.11 22.50; 2.04 2.47 22.12; 4.27 3.83 21.13; 1.24 1.87 21.46; 4.71 4.91 20.80; 0.34 1.33 20.85; 5.11 5.99 20.43; 0.03 6.55 19.97; 1.24 5.38 20.35; 1.60 4.42 19.70; 2.00 3.45 19.09; 3.30 3.35 6.33; 3.36 5.16 6.00; 3.24 1.53 6.01; 3.30 0.02 7.45; 1.43 6.57 7.55; 5.17 0.11 7.55; 3.31 3.34 8.86; 3.38 5.24 8.86; 3.22 1.44 8.86; 3.31 0.02 10.20; 1.35 6.59 10.34; 5.27 0.10 10.35; 3.29 3.34 11.90; 3.40 5.32 11.79; 3.22 1.35 11.79; 3.33 0.01 13.37; 1.48 -0.13 13.13; 5.17 0.18 13.15; 3.27 3.32 14.47; 3.45 5.19 14.65; 3.14 1.45 14.67; 3.36 -0.01 16.05; 1.37 -0.06 16.03; 5.28 0.13 16.00; 3.09 3.31 17.48; 3.39 5.15 17.35; 3.25 1.47 17.39; 6.62 0.03 6.33; 0.04 1.84 6.00; 6.56 4.85 6.01; 6.62 3.34 7.45; 4.75 3.25 7.55; 1.85 3.43 7.55; 6.63 0.02 8.86; 0.06 1.92 8.86; 6.54 4.76 8.86; 6.62 3.34 10.20; 4.66 3.27 10.35; 1.94 3.41 10.34; 6.64 0.03 11.89; 6.71 2.02 11.79; 6.52 4.68 11.78; 6.60 3.36 13.34; 4.75 3.19 13.15; 1.82 3.50 13.14; 0.02 0.04 14.42; 0.10 1.92 14.66; 6.46 4.81 14.65; 6.51 3.37 16.05; 4.61 3.24 15.97; 1.89 3.41 15.97; 0.01 0.06 17.38; 6.62 1.91 17.33; 6.50 4.83 17.33"}, "notes_on_the_results": {"warnings": ["In the film's middle, bonds have changed by 0.01 Å rms and the spacing by −17.5%. So it is no longer quite the named crystal."]}, "run_times": ["structure search with the learned potential PET-MAD and D3 (110 atoms): 419 s on 16 vCPUs (AMD EPYC).", "r²SCAN+rVV10 relaxation of the stack in our DFT code (110 atoms): 1,682 s on 16 vCPUs (AMD EPYC).", "r²SCAN+rVV10 gating of the stack with frozen ions in our DFT code (110 atoms): 337 s on 16 vCPUs (AMD EPYC).", "r²SCAN+rVV10 gating of the stack with relaxed ions in our DFT code, 2 runs (110 atoms): 1,388 to 1,758 s each on 32 vCPUs (AMD EPYC).", "r²SCAN+rVV10 dielectric response of the bulk crystal in our DFT code (14 atoms): 50 s on 16 vCPUs (AMD EPYC)."]}